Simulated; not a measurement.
{"formula": "Ca3CoIn3Sn2", "space_group": "P-62m", "property": "plasma frequency and Fermi velocity", "method": {"name": "r²SCAN", "program": "The DFT code and BoltzTraP2 26.3.1", "known_error": "In our tests on 28 metals, its plasma frequencies missed the measured ones by 13% in the median and were mostly too high, most of all in the magnets Fe and FeSn, at 1.7 and 2.6 times the measured."}, "notes": ["BoltzTraP2 interpolated the bands from 231 irreducible k-points. The sums over the Fermi surface are at 300 K, without spin–orbit coupling. The plasma frequency is Drude's, unscreened. All electrons are taken to have one mean free path λ, which isn't calculated. Correlations that make electrons heavier are left out.", "These are the figures of the magnetic order that is given, and can change much with that order.", "The remaining notes are on the crystal's structure and ground state.", "r²SCAN puts the magnetic metals Cr, Fe and Co too low in energy beside many of their compounds, so one that has been made can seem unstable, most of all where that element is among its competing phases."], "caution": "Some of these results are doubtful; see the notes after them.", "values": {"plasma_frequency_eV": 2.84, "rms_fermi_velocity_1e5_m_per_s": 5.89, "resistivity_times_mean_free_path_1e-16_ohm_m2": 39.4, "lowest_plasma_frequency_eV": 0.68, "highest_plasma_frequency_eV": 4.82, "resistivity_times_mean_free_path_along_best_axis_1e-16_ohm_m2": 14.0, "resistivity_times_mean_free_path_along_worst_axis_1e-16_ohm_m2": 415}, "structure": {"cell": {"a": 8.078, "c": 3.939}, "sites": [["Ca", "3f", 0.3857, 0, 0], ["Co", "1a", 0, 0, 0], ["In", "3g", 0.7661, 0, 0.5], ["Sn", "2d", "1/3", "2/3", 0.5]], "relaxed_in": "r²SCAN", "starting_structure": "a calculated one from the Alexandria database"}, "ground_state": {"method": "r²SCAN", "program": "dft", "energy_above_hull_meV_per_atom": 121, "magnetic_order": "antiferromagnetic"}, "notes_on_the_results": {"notes": ["The plasma frequency is 0.68 eV in the ab plane and 4.82 along c, with a root mean square of 2.84. On their own k-mesh, these sums have 0.22 states per eV and atom at the Fermi level.", "The resistivity times λ is 415 × 10⁻¹⁶ Ω m² in the ab plane and 14.0 along c, with a harmonic mean of 39.4.", "Its free electrons move almost only along one direction. Such a metal often opens a gap by a Peierls distortion, which needs a larger cell or less symmetry than the relaxation allows.", "The remaining notes are on the crystal's structure and ground state.", "Only some starts reach its moments, and DFT often gives such a metal moments that the real one lacks, so this one's may not be real."]}, "run_times": {"this_property": ["r²SCAN single point with band energies, 5 runs (18 atoms, 200 k-points, spin-polarised): from 72 s (bands at 38 k-points) to 6.4 min (bands at 320 k-points) on 16 vCPUs, summing to 15 min.", "BoltzTraP2, band interpolation and Boltzmann transport, 3 runs (18 atoms, 14 bands): from 4 s (38 irreducible k-points) to 4 s (231 irreducible k-points) on 4 vCPUs (Intel Xeon), summing to 12 s.", "Together these used 4.1 vCPU-hours."]}}